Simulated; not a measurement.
{"film": "amorphous Ga–Zn oxide (Ga:Zn = 1:1)", "defect": "one added H", "method": "Plane-wave PAW DFT in VASP 6.6.1, with the potentials In_d, Ga_d_GW, Zn, O and H, at 450 eV, in a periodic amorphous cell of about 72 metal atoms, made self-consistent at the one k-point (¼, ¼, ¼). Each run begins with a rough one in PBEsol, which in a charged cell gives a BRMIX warning, as it starts from neutral atoms. Every run is a single point at a structure that r²SCAN relaxed in our DFT code, in a cell that a learned potential had quenched. A defect's structure is a minimum from a search about one site. It needn't be the lowest there, nor its charge the stable one. The cell has one defect for about 100 O, and a uniform background cancels any charge. Its O are matched to the perfect film's by the least movement, which also names any vacant site, and a distance from the defect is from the nearest of that site and its H. r²SCAN and LAK are meta-GGAs, and HSE06 is a screened hybrid. A shift is a core electron's binding energy, as XPS sees it, less its element's mean in the perfect cell. An initial-state shift has no hole, and is that of the depth of r²SCAN's 1s level, for the metals too. A shift with the hole comes from the cost in total energy of taking an electron from one atom's O 1s, In 3d, Ga 2p or Zn 2p shell and out of the cell, while the valence electrons relax, without spin, and the atoms and the other core electrons are held. That cost less the 1s level's depth is set against its mean over eight O, or two atoms of that metal, drawn at random from the perfect cell, and the difference is added to the initial-state shift. A defect's cell is aligned with the perfect one on the levels of the half of the atoms that lie furthest from the defect. The atoms described are any hydroxyl's O, the nearest metal to any H on metal and, where electrons are trapped, the nearby metal or pair of metals whose spheres gain most s electrons in r²SCAN. Beside an H, those must also match the metals that hold the electrons in our DFT code. If that leaves no O or no metal, the most changed one is added, which is that within 4 Å whose 1s level the defect moves most, up or down. In, Ga and Zn count as bonded to O within 2.65, 2.35 and 2.5 Å, and to H within 2.45, 2.2 and 2.25, and H to O within 1.3.", "film's_making": "The film is modelled by 8 cubic, periodic and stoichiometric cells of 162 atoms, with no surface and no hydrogen of their own. A learned potential cooled each from a melt, at 10 K/ps from 1,900 to 700 K, at no pressure. r²SCAN relaxed the cells to zero pressure, though a cube keeps a shear stress of about 1 GPa, and aged them: it put a vacancy (neutral, and +2) or a proton at each O, or a hydride beside each metal atom, relaxed, undid that and relaxed again, and kept any form that was over 0.04 eV lower with no O–O or metal–metal bond. A wider search can still find lower ones. A sputtered or ALD film isn't made so, and its structure may differ.", "known_errors": "An initial-state shift can have the wrong sign beside a defect: in our first 450 or so defects, r²SCAN's hole added 0.4 to 1.0 eV at a hydroxyl, and took 0.3 to 1.0 eV from a metal with trapped electrons, 0.2 ± 0.1 from a hydride's metal and 0.1 ± 0.2 from an O beside a vacancy. Beside a charged defect that was alone, with no free carriers, the shifts would be roughly 0.2 eV higher for each positive charge and lower for each negative one, which can be 100% of them, and that isn't added. The few drawn atoms leave the zero of the shifts with a hole unsure by about 0.04 eV, or 8% of a shift of 0.5 eV. In five defects' cells, a cutoff of 600 eV or four k-points moved r²SCAN's shifts by at most 0.01 eV, or 2% of their mean size. Between gases, such shifts were within about 5% of those of PySCF with all electrons, though each metal had only two or three gases. No larger cell was tried, and no second code has repeated a film.", "lab_check": "Against hydroxyls' measured O 1s shifts in eight crystalline hydroxides and oxyhydroxides, r²SCAN's were 14% (0.16 eV) off on average, mostly too small, which passes our bar of 25%. LAK's and HSE06's were 12% off. In amorphous InGaZnO₄, ZnGa₂O₄ and ZnAl₂O₄, seven separations of O 1s from a metal's line, less the same in that metal's own oxide, were 92% (0.23 eV) off in r²SCAN, which misses that bar, though the sources themselves scatter by 0.1 to 0.3 eV. The shifts of metal–metal bonds in GaSe and InSe had the right sign and were 33% too small, but are too few for a test. No shift at a vacancy or a hydride was checked.", "series": "XPS shifts: added H atoms in amorphous Ga–Zn oxide (Ga:Zn = 1:1)", "cell": {"name": "cell 3, site 78", "atoms_with_no_defect": "Ga36 Zn36 O90", "side_Å": 12.71, "film's_density_g/cm³": 5.17}, "charge": "−1", "hydrogen_is": "a hydroxyl", "atoms_within_4_Å_of_the_defect_or_described_below,_by_their_numbers_in_this_cell,_xyz_in_Å": "H 162: 0.00 0.00 0.00; O 115: -0.04 0.27 0.93; O 78: -1.30 1.10 -1.38; O 95: 1.15 -0.92 -1.84; Zn 57: 1.57 -0.31 1.74; Zn 69: -0.47 2.21 0.90; Zn 46: 0.06 0.48 -2.60; Zn 56: -2.71 0.08 -0.37; O 161: 2.91 0.43 0.42; O 106: 0.98 3.02 -0.06; Zn 64: 2.90 -0.85 -1.08; Ga 20: 2.60 2.23 -0.01; Ga 31: -2.76 -0.26 2.10; O 156: -2.91 -1.66 -1.18; O 117: 1.34 -2.07 2.67; O 127: -1.47 -0.16 3.43; Zn 68: -2.29 -2.96 0.07; Ga 19: -1.95 2.75 -1.67; O 86: 0.27 2.59 2.74; Ga 17: 1.18 -2.51 -2.77; O 99: -2.15 3.27 0.24", "about_this_form": ["Its H is bonded as at charge +1, and metals nearby trap the two further electrons. Except in Ga-rich films with no In, such forms nearly always lie over their site's form at +1 in HSE06, even with the Fermi level at the conduction edge.", "The film doesn't go back once this defect is undone, so its changes include a lasting rearrangement."], "atoms": [{"line": "O 1s of atom 115", "is": "a hydroxyl's O", "neighbours_(and_how_many_O_each_metal_has)": "Zn at 1.89 Å (4 O), Zn at 1.98 Å (4 O); H at 0.970 Å", "from_the_defect_Å": 0.97, "in_the_perfect_film": "Ga at 1.81 Å (4 O), Zn at 1.94 Å (4 O), Zn at 2.03 Å (4 O)", "moved_from_there_Å": 1.98, "initial-state_shift_in_r²SCAN_eV": 0.22, "of_which_the_change_from_the_perfect_film_eV": 0.63, "shift_with_the_hole_eV": {"r²SCAN": 0.73, "LAK": 0.84, "HSE06": 0.71}}, {"line": "Ga 2p of atom 31", "is": "a metal with a share of the trapped electrons", "neighbours": "O at 1.86, 1.93 and 2.02 Å; nearest metal Zn at 2.50 Å", "from_the_defect_Å": 3.48, "in_the_perfect_film": "O at 1.81, 1.82, 1.85 and 1.90 Å; nearest metal Ga at 3.02 Å", "moved_from_there_Å": 0.57, "s_electrons_gained_in_r²SCAN": 0.15, "initial-state_shift_in_r²SCAN_eV": -0.4, "of_which_the_change_from_the_perfect_film_eV": -0.11, "shift_with_the_hole_eV": {"r²SCAN": -0.87, "LAK": -0.93, "HSE06": -0.94}}, {"line": "Zn 2p of atom 56", "is": "a metal with a share of the trapped electrons", "neighbours": "O at 1.93, 2.01 and 2.05 Å; nearest metal Ga at 2.50 Å", "from_the_defect_Å": 2.74, "in_the_perfect_film": "O at 1.89, 1.95, 2.03 and 2.05 Å; nearest metal Ga at 2.99 Å", "moved_from_there_Å": 0.22, "s_electrons_gained_in_r²SCAN": 0.05, "initial-state_shift_in_r²SCAN_eV": 0.12, "of_which_the_change_from_the_perfect_film_eV": 0.68, "shift_with_the_hole_eV": {"r²SCAN": -0.38, "LAK": -0.46, "HSE06": -0.48}}], "other_atoms_within_4_Å": {"columns": "the atom (and its neighbours), its distance from the defect in Å, its initial-state shift in r²SCAN, and the change in that from the perfect film, in eV", "rows": ["O 78 (GaZn2) 2.19 -0.25 0.31", "O 95 (GaZn2) 2.36 -0.57 0.38", "Zn 57 (4 O) 2.36 0.32 -0.29", "Zn 69 (4 O) 2.43 0.19 0.09", "Zn 46 (4 O) 2.65 -0.54 0.27", "O 161 (GaZn3, was GaZn2) 2.97 0.05 -0.01", "O 106 (GaZn2) 3.18 -0.31 0.02", "Zn 64 (4 O) 3.21 -0.64 0.11", "Ga 20 (4 O) 3.42 -0.24 0.07", "O 156 (Zn3) 3.55 -0.72 0.07", "O 117 (GaZn3) 3.64 0.30 0.05", "O 127 (Ga2Zn) 3.74 -0.58 -0.21", "Zn 68 (4 O) 3.74 -0.30 0.27", "Ga 19 (4 O) 3.76 0.03 0.28", "O 86 (Ga2Zn) 3.78 0.08 0.02", "Ga 17 (4 O) 3.92 -0.40 0.23", "O 99 (Ga2Zn2) 3.92 0.94 0.42"]}, "initial-state_shifts_in_r²SCAN_of_the_cell's_89_O_other_than_a_hydroxyl's": {"mean_change_from_the_perfect_film_of_the_9_within_4_Å_eV": 0.12, "greatest_eV": {"here": 1.06, "at_the_same_sites_in_the_perfect_film": 1.06}, "number_over_+0.8_eV": {"here": 6, "at_the_same_sites_in_the_perfect_film": 5}}, "rough_addition_to_the_shifts_beside_the_defect_if_it_were_alone,_with_no_background_or_free_carriers,_as_a_point_charge_in_the_film's_calculated_static_permittivity_eV": -0.25, "mean_seconds_for_one_hole_on_16_vCPUs,_with_the_last_two_starting_from_r²SCAN's_orbitals": {"the start in PBEsol": 197, "r²SCAN": 261, "LAK": 274, "HSE06": 2257}, "run_times": ["r²SCAN ground state, with core levels and field gradients, in VASP, 2 runs (162 to 163 atoms): 385 to 535 s each on 16 vCPUs (Intel Xeon).", "single points with a core hole in r²SCAN, then LAK, then HSE06, in VASP, 3 runs (163 atoms): 2,520 to 3,858 s each on 16 vCPUs (AMD EPYC, Intel Xeon).", "LAK ground state, with core levels and field gradients, in VASP (163 atoms): 623 s on 16 vCPUs (AMD EPYC).", "HSE06 ground state, with core levels and field gradients, in VASP (163 atoms): 2,857 s on 16 vCPUs (AMD EPYC)."]}